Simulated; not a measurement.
{"material": "Zn₀.₈₁₂₅Cd₀.₁₈₇₅Se/In₀.₃₁₂₅Ga₀.₆₈₇₅As₀.₆₂₅P₀.₃₇₅ on Ge(110)", "family": "junctions between semiconductors of different families", "design": {"substrate": "Ge", "face": "110", "first": "Zn0.8125Cd0.1875Se", "second": "In0.3125Ga0.6875As0.625P0.375"}, "junction": "Zn₀.₈₁₂₅Cd₀.₁₈₇₅Se/In₀.₃₁₂₅Ga₀.₆₈₇₅As₀.₆₂₅P₀.₃₇₅ on Ge(110)", "substrate": "Ge", "face": "110", "method": "VASP. Each layer is strained to the substrate's lattice and relaxed in r²SCAN+rVV10. Its band edges are HSE06's, plus the shift that spin–orbit coupling gives the valence edge in r²SCAN. A superlattice of the two, relaxed in r²SCAN, lines them up. An alloy's conduction edge is the centre of its lowest unfolded valley. Its valence edge comes from the centre of its cell's three top levels, split again by the standard three-band formula, with its parents' calculated splitting under this strain and the cell's own strength of spin–orbit coupling.", "check_against_measurements": {"summary": "Against 14 measured junctions between families, the barrier for holes missed by 0.38 eV on average and by up to 0.75. Ten have germanium or its tin alloy as one side, six of them from one laboratory, and all ten steps came out too large in size. Only two join a III–V to a II–VI, and both came out about 0.2 eV too small. The other two, with silicon and copper chloride, came out 0.6 eV too small, and silicon-rich layers were left out of these rules after that was seen. Ten were measured on (001), where the offset depends on the interface's make-up, and all were calculated on (110). Barriers for electrons missed by 0.34 on average, their changes were no better than predicting none, and the gaps weren't scored.", "properties": {"barrier for holes": {"bar": "missed, with values 0.38 eV off on average against a bar of 0.34, though its error in a change is 0.17 where predicting no change has 0.49", "least_change_taken_as_resolved": "0.65 eV"}}, "failed": {"barrier for electrons": "an error in a change of 0.34 eV, against a bar of 0.17 and 0.33 for predicting no change"}}, "limits": "The atoms are at rest and the interfaces abrupt. Each layer is taken as coherent and uniform, whether or not it could be grown so. This method's gaps are mostly too small, by up to about 0.3 eV in cubic III–V compounds, 0.5 in cubic II–VI ones and 0.9 in ZnO, so it can close a narrow gap that is really open. Real interfaces between families mix and dope each other, which is left out. Against the centre of the top levels in cells of 256 atoms, in r²SCAN without spin–orbit coupling, an alloy's valence edge was mostly within 0.04 eV, but up to 0.12 too low in alloys of very unlike anions, whose highest, partly localised level lay up to 0.18 above it. The small cell also mixes the valleys, so the conduction edge can lie 0.3 eV above the cell's lowest level, and is then uncertain by about 0.1.", "definition": "A barrier is the step in energy that a carrier meets in passing from the first layer into the second, as the mean of the superlattice's two interfaces. For electrons it is the second layer's conduction edge less the first's, and for holes the first layer's valence edge less the second's.", "barriers_eV": {"HSE06": {"electrons": 0.043, "holes": -0.807}, "HSE06 with spin–orbit coupling": {"electrons": 0.043, "holes": -0.774}}, "alignment_as_calculated": "of type II, with electrons in the first layer and holes in the second, whose edges lie 1.30 eV apart, though its smaller barrier is near enough to zero for the method's error to change the type", "first_layer": {"material": "Zn0.8125Cd0.1875Se", "cell": "one special quasirandom structure of 32 atoms", "unstrained_a_by_Vegards_law_A": 5.735, "mean_strain_in_plane_percent": -1.48, "strain_along_growth_axis_percent": 1.24, "mean_tensile_stress_in_plane_GPa": -1.7, "mean_bond_lengths_A": {"Cd–Se": 2.601, "Zn–Se": 2.442}, "band_gap_eV": {"HSE06": 2.175, "HSE06 with spin–orbit coupling": 2.072}, "HSE06_valleys_above_conduction_edge_eV": {"Γ": [0.0], "L": [1.44, 1.44, 1.23, 1.23], "X": [1.6, 1.58, 1.4], "Δ": [1.71, 1.7, 1.52]}, "splitting_of_top_two_valence_bands_from_its_parents_under_this_strain_eV": 0.092, "small_cells_own_highest_level_above_the_valence_edge_eV": -0.003, "structure_before_relaxing": {"cell_A": [[7.99, 0.0, 0.0], [0.0, 11.3, 0.0], [0.0, 0.0, 8.184]], "symbols": ["Zn", "Se", "Zn", "Se", "Zn", "Se", "Zn", "Se", "Zn", "Se", "Zn", "Se", "Zn", "Se", "Zn", "Se", "Zn", "Se", "Zn", "Se", "Cd", "Se", "Cd", "Se", "Zn", "Se", "Zn", "Se", "Cd", "Se", "Zn", "Se"], "positions_A": [[0.0, 0.0, 1.023], [0.0, 1.412, 3.069], [1.998, 2.825, 3.069], [1.998, 4.238, 1.023], [0.0, 0.0, 5.115], [0.0, 1.412, 7.161], [1.998, 2.825, 7.161], [1.998, 4.238, 5.115], [0.0, 5.65, 1.023], [0.0, 7.062, 3.069], [1.998, 8.475, 3.069], [1.998, 9.888, 1.023], [0.0, 5.65, 5.115], [0.0, 7.062, 7.161], [1.998, 8.475, 7.161], [1.998, 9.888, 5.115], [3.995, 0.0, 1.023], [3.995, 1.412, 3.069], [5.993, 2.825, 3.069], [5.993, 4.238, 1.023], [3.995, 0.0, 5.115], [3.995, 1.412, 7.161], [5.993, 2.825, 7.161], [5.993, 4.238, 5.115], [3.995, 5.65, 1.023], [3.995, 7.062, 3.069], [5.993, 8.475, 3.069], [5.993, 9.888, 1.023], [3.995, 5.65, 5.115], [3.995, 7.062, 7.161], [5.993, 8.475, 7.161], [5.993, 9.888, 5.115]]}, "structure_after_relaxing": {"cell_A": [[7.99, 0.0, 0.0], [0.0, 11.3, 0.0], [0.0, 0.0, 8.211]], "symbols": ["Zn", "Se", "Zn", "Se", "Zn", "Se", "Zn", "Se", "Zn", "Se", "Zn", "Se", "Zn", "Se", "Zn", "Se", "Zn", "Se", "Zn", "Se", "Cd", "Se", "Cd", "Se", "Zn", "Se", "Zn", "Se", "Cd", "Se", "Zn", "Se"], "positions_A": [[0.013, -0.012, 1.045], [0.001, 1.367, 3.067], [1.961, 2.834, 3.044], [1.98, 4.248, 1.027], [0.021, -0.027, 5.104], [0.097, 1.269, 7.183], [1.954, 2.834, 7.223], [1.893, 4.121, 5.135], [0.025, 5.7, 1.045], [0.016, 7.056, 3.07], [1.966, 8.494, 3.048], [1.981, 9.869, 1.038], [0.027, 5.691, 5.108], [0.001, 7.02, 7.19], [1.961, 8.481, 7.221], [1.909, 9.752, 5.128], [3.976, -0.026, 1.049], [3.997, 1.493, 2.961], [6.031, 2.83, 3.036], [5.999, 4.355, 1.14], [3.992, 0.008, 5.104], [3.897, 1.4, 7.3], [6.037, 2.863, 7.224], [6.091, 4.229, 5.014], [3.963, 5.69, 1.051], [3.987, 7.172, 2.974], [6.03, 8.491, 3.042], [6.003, 9.895, 1.026], [3.959, 5.706, 5.125], [3.994, 7.143, 7.301], [6.029, 8.484, 7.22], [6.094, 9.772, 5.131]]}}, "second_layer": {"material": "In0.3125Ga0.6875As0.625P0.375", "cell": "one special quasirandom structure of 32 atoms", "unstrained_a_by_Vegards_law_A": 5.708, "mean_strain_in_plane_percent": -1.02, "strain_along_growth_axis_percent": 0.51, "mean_tensile_stress_in_plane_GPa": -1.7, "mean_bond_lengths_A": {"Ga–As": 2.442, "Ga–P": 2.381, "In–As": 2.578, "In–P": 2.517}, "band_gap_eV": {"HSE06": 1.412, "HSE06 with spin–orbit coupling": 1.341}, "HSE06_valleys_above_conduction_edge_eV": {"Γ": [0.0], "L": [0.52, 0.51, 0.34, 0.32], "X": [0.64, 0.64, 0.46], "Δ": [0.65, 0.65, 0.47]}, "splitting_of_top_two_valence_bands_from_its_parents_under_this_strain_eV": 0.069, "small_cells_own_highest_level_above_the_valence_edge_eV": -0.008, "structure_before_relaxing": {"cell_A": [[7.99, 0.0, 0.0], [0.0, 11.3, 0.0], [0.0, 0.0, 8.122]], "symbols": ["In", "As", "In", "P", "Ga", "As", "In", "As", "Ga", "As", "Ga", "P", "In", "As", "Ga", "P", "Ga", "P", "Ga", "As", "Ga", "P", "In", "As", "Ga", "As", "Ga", "P", "Ga", "As", "Ga", "As"], "positions_A": [[0.0, 0.0, 1.015], [0.0, 1.412, 3.046], [1.998, 2.825, 3.046], [1.998, 4.238, 1.015], [0.0, 0.0, 5.076], [0.0, 1.412, 7.107], [1.998, 2.825, 7.107], [1.998, 4.238, 5.076], [0.0, 5.65, 1.015], [0.0, 7.062, 3.046], [1.998, 8.475, 3.046], [1.998, 9.888, 1.015], [0.0, 5.65, 5.076], [0.0, 7.062, 7.107], [1.998, 8.475, 7.107], [1.998, 9.888, 5.076], [3.995, 0.0, 1.015], [3.995, 1.412, 3.046], [5.993, 2.825, 3.046], [5.993, 4.238, 1.015], [3.995, 0.0, 5.076], [3.995, 1.412, 7.107], [5.993, 2.825, 7.107], [5.993, 4.238, 5.076], [3.995, 5.65, 1.015], [3.995, 7.062, 3.046], [5.993, 8.475, 3.046], [5.993, 9.888, 1.015], [3.995, 5.65, 5.076], [3.995, 7.062, 7.107], [5.993, 8.475, 7.107], [5.993, 9.888, 5.076]]}, "structure_after_relaxing": {"cell_A": [[7.99, 0.0, 0.0], [0.0, 11.3, 0.0], [0.0, 0.0, 8.113]], "symbols": ["In", "As", "In", "P", "Ga", "As", "In", "As", "Ga", "As", "Ga", "P", "In", "As", "Ga", "P", "Ga", "P", "Ga", "As", "Ga", "P", "In", "As", "Ga", "As", "Ga", "P", "Ga", "As", "Ga", "As"], "positions_A": [[-0.01, -0.132, 1.034], [-0.079, 1.388, 3.123], [2.071, 2.822, 2.991], [2.006, 4.39, 1.018], [0.045, -0.098, 5.046], [0.021, 1.296, 7.011], [2.08, 2.82, 7.161], [2.1, 4.318, 5.077], [0.034, 5.703, 1.034], [0.014, 7.218, 2.939], [2.044, 8.566, 3.038], [2.12, 9.822, 1.026], [-0.034, 5.743, 5.059], [0.004, 7.194, 7.207], [2.045, 8.562, 7.101], [2.022, 9.877, 5.052], [4.006, -0.079, 1.027], [4.063, 1.267, 3.013], [5.902, 2.758, 3.035], [5.982, 4.293, 1.108], [3.969, -0.035, 5.055], [3.98, 1.177, 7.124], [5.915, 2.773, 7.107], [5.868, 4.223, 4.973], [3.963, 5.703, 1.03], [3.983, 7.103, 3.041], [5.951, 8.519, 2.988], [5.871, 9.806, 1.016], [4.008, 5.748, 5.056], [4.0, 7.081, 7.1], [5.954, 8.521, 7.154], [5.985, 9.852, 5.068]]}}, "superlattice_before_relaxing": {"cell_A": [[7.99, 0.0, 0.0], [0.0, 11.3, 0.0], [0.0, 0.0, 32.649]], "symbols": ["Zn", "Se", "Zn", "Se", "Zn", "Se", "Zn", "Se", "Zn", "Se", "Zn", "Se", "Zn", "Se", "Zn", "Se", "Zn", "Se", "Zn", "Se", "Cd", "Se", "Cd", "Se", "Zn", "Se", "Zn", "Se", "Cd", "Se", "Zn", "Se", "Zn", "Se", "Zn", "Se", "Zn", "Se", "Zn", "Se", "Zn", "Se", "Zn", "Se", "Zn", "Se", "Zn", "Se", "Zn", "Se", "Zn", "Se", "Cd", "Se", "Cd", "Se", "Zn", "Se", "Zn", "Se", "Cd", "Se", "Zn", "Se", "In", "As", "In", "P", "Ga", "As", "In", "As", "Ga", "As", "Ga", "P", "In", "As", "Ga", "P", "Ga", "P", "Ga", "As", "Ga", "P", "In", "As", "Ga", "As", "Ga", "P", "Ga", "As", "Ga", "As", "In", "As", "In", "P", "Ga", "As", "In", "As", "Ga", "As", "Ga", "P", "In", "As", "Ga", "P", "Ga", "P", "Ga", "As", "Ga", "P", "In", "As", "Ga", "As", "Ga", "P", "Ga", "As", "Ga", "As"], "positions_A": [[0.013, 11.288, 1.045], [0.001, 1.367, 3.067], [1.961, 2.834, 3.044], [1.98, 4.248, 1.027], [0.021, 11.273, 5.104], [0.097, 1.269, 7.183], [1.954, 2.834, 7.223], [1.893, 4.121, 5.135], [0.025, 5.7, 1.045], [0.016, 7.056, 3.07], [1.966, 8.494, 3.048], [1.981, 9.869, 1.038], [0.027, 5.691, 5.108], [0.001, 7.02, 7.19], [1.961, 8.481, 7.221], [1.909, 9.752, 5.128], [3.976, 11.274, 1.049], [3.997, 1.493, 2.961], [6.031, 2.83, 3.036], [5.999, 4.355, 1.14], [3.992, 0.008, 5.104], [3.897, 1.4, 7.3], [6.037, 2.863, 7.224], [6.091, 4.229, 5.014], [3.963, 5.69, 1.051], [3.987, 7.172, 2.974], [6.03, 8.491, 3.042], [6.003, 9.895, 1.026], [3.959, 5.706, 5.125], [3.994, 7.143, 7.301], [6.029, 8.484, 7.22], [6.094, 9.772, 5.131], [0.013, 11.288, 9.256], [0.001, 1.367, 11.278], [1.961, 2.834, 11.255], [1.98, 4.248, 9.238], [0.021, 11.273, 13.315], [0.097, 1.269, 15.394], [1.954, 2.834, 15.434], [1.893, 4.121, 13.346], [0.025, 5.7, 9.256], [0.016, 7.056, 11.281], [1.966, 8.494, 11.259], [1.981, 9.869, 9.249], [0.027, 5.691, 13.319], [0.001, 7.02, 15.401], [1.961, 8.481, 15.432], [1.909, 9.752, 13.339], [3.976, 11.274, 9.26], [3.997, 1.493, 11.171], [6.031, 2.83, 11.247], [5.999, 4.355, 9.351], [3.992, 0.008, 13.315], [3.897, 1.4, 15.511], [6.037, 2.863, 15.435], [6.091, 4.229, 13.225], [3.963, 5.69, 9.262], [3.987, 7.172, 11.185], [6.03, 8.491, 11.253], [6.003, 9.895, 9.237], [3.959, 5.706, 13.336], [3.994, 7.143, 15.512], [6.029, 8.484, 15.431], [6.094, 9.772, 13.342], [7.981, 11.168, 17.455], [7.912, 1.388, 19.545], [2.071, 2.822, 19.413], [2.006, 4.39, 17.44], [0.045, 11.202, 21.468], [0.021, 1.296, 23.433], [2.08, 2.82, 23.583], [2.1, 4.318, 21.499], [0.034, 5.703, 17.456], [0.014, 7.218, 19.361], [2.044, 8.566, 19.46], [2.12, 9.822, 17.447], [7.956, 5.743, 21.481], [0.004, 7.194, 23.629], [2.045, 8.562, 23.523], [2.022, 9.877, 21.474], [4.006, 11.221, 17.449], [4.063, 1.267, 19.435], [5.902, 2.758, 19.457], [5.982, 4.293, 17.53], [3.969, 11.265, 21.477], [3.98, 1.177, 23.546], [5.915, 2.773, 23.529], [5.868, 4.223, 21.395], [3.963, 5.703, 17.452], [3.983, 7.103, 19.463], [5.951, 8.519, 19.41], [5.871, 9.806, 17.438], [4.008, 5.748, 21.478], [4.0, 7.081, 23.522], [5.954, 8.521, 23.576], [5.985, 9.852, 21.49], [7.981, 11.168, 25.569], [7.912, 1.388, 27.659], [2.071, 2.822, 27.527], [2.006, 4.39, 25.554], [0.045, 11.202, 29.581], [0.021, 1.296, 31.547], [2.08, 2.82, 31.696], [2.1, 4.318, 29.613], [0.034, 5.703, 25.57], [0.014, 7.218, 27.475], [2.044, 8.566, 27.574], [2.12, 9.822, 25.561], [7.956, 5.743, 29.594], [0.004, 7.194, 31.742], [2.045, 8.562, 31.636], [2.022, 9.877, 29.588], [4.006, 11.221, 25.563], [4.063, 1.267, 27.549], [5.902, 2.758, 27.57], [5.982, 4.293, 25.643], [3.969, 11.265, 29.591], [3.98, 1.177, 31.66], [5.915, 2.773, 31.642], [5.868, 4.223, 29.509], [3.963, 5.703, 25.566], [3.983, 7.103, 27.577], [5.951, 8.519, 27.524], [5.871, 9.806, 25.552], [4.008, 5.748, 29.591], [4.0, 7.081, 31.636], [5.954, 8.521, 31.69], [5.985, 9.852, 29.604]]}, "superlattice_after_relaxing": {"cell_A": [[7.99, 0.0, 0.0], [0.0, 11.3, 0.0], [0.0, 0.0, 32.649]], "symbols": ["Zn", "Se", "Zn", "Se", "Zn", "Se", "Zn", "Se", "Zn", "Se", "Zn", "Se", "Zn", "Se", "Zn", "Se", "Zn", "Se", "Zn", "Se", "Cd", "Se", "Cd", "Se", "Zn", "Se", "Zn", "Se", "Cd", "Se", "Zn", "Se", "Zn", "Se", "Zn", "Se", "Zn", "Se", "Zn", "Se", "Zn", "Se", "Zn", "Se", "Zn", "Se", "Zn", "Se", "Zn", "Se", "Zn", "Se", "Cd", "Se", "Cd", "Se", "Zn", "Se", "Zn", "Se", "Cd", "Se", "Zn", "Se", "In", "As", "In", "P", "Ga", "As", "In", "As", "Ga", "As", "Ga", "P", "In", "As", "Ga", "P", "Ga", "P", "Ga", "As", "Ga", "P", "In", "As", "Ga", "As", "Ga", "P", "Ga", "As", "Ga", "As", "In", "As", "In", "P", "Ga", "As", "In", "As", "Ga", "As", "Ga", "P", "In", "As", "Ga", "P", "Ga", "P", "Ga", "As", "Ga", "P", "In", "As", "Ga", "As", "Ga", "P", "Ga", "As", "Ga", "As"], "positions_A": [[0.018, 11.235, 1.05], [0.01, 1.297, 3.091], [1.967, 2.766, 3.101], [2.007, 4.279, 1.168], [0.028, 11.206, 5.123], [0.101, 1.214, 7.187], [1.963, 2.769, 7.247], [1.899, 4.062, 5.175], [0.022, 5.724, 1.014], [0.013, 6.988, 3.109], [1.972, 8.416, 3.025], [2.023, 9.833, 1.014], [0.028, 5.624, 5.139], [0.002, 6.968, 7.205], [1.967, 8.425, 7.219], [1.919, 9.689, 5.109], [4.0, 11.286, 0.905], [4.003, 1.434, 2.9], [6.042, 2.768, 2.998], [6.007, 4.284, 1.068], [3.993, -0.033, 5.069], [3.901, 1.33, 7.293], [6.036, 2.804, 7.2], [6.094, 4.163, 4.983], [3.998, 5.723, 0.959], [4.002, 7.104, 2.968], [6.032, 8.419, 3.077], [5.988, 9.845, 1.072], [3.964, 5.645, 5.122], [3.997, 7.082, 7.298], [6.027, 8.429, 7.229], [6.092, 9.724, 5.145], [0.015, 11.223, 9.244], [0.004, 1.302, 11.255], [1.966, 2.767, 11.242], [1.986, 4.195, 9.244], [0.029, 11.188, 13.271], [0.113, 1.309, 15.265], [1.964, 2.912, 15.475], [1.9, 4.072, 13.307], [0.025, 5.644, 9.266], [0.016, 7.011, 11.285], [1.97, 8.448, 11.278], [1.986, 9.809, 9.252], [0.028, 5.633, 13.314], [-0.003, 7.003, 15.394], [1.979, 8.501, 15.581], [1.916, 9.671, 13.387], [3.977, 11.218, 9.267], [3.998, 1.417, 11.202], [6.031, 2.763, 11.227], [6.0, 4.293, 9.334], [3.984, -0.045, 13.376], [3.881, 1.368, 15.59], [6.023, 2.886, 15.465], [6.095, 4.168, 13.199], [3.968, 5.638, 9.265], [3.993, 7.126, 11.185], [6.031, 8.45, 11.261], [6.003, 9.84, 9.241], [3.965, 5.643, 13.321], [3.994, 7.083, 15.507], [6.01, 8.492, 15.514], [6.088, 9.713, 13.361], [7.977, 11.215, 17.49], [7.905, 1.464, 19.551], [2.069, 2.885, 19.348], [1.987, 4.363, 17.301], [0.029, 11.255, 21.47], [0.009, 1.349, 23.44], [2.067, 2.879, 23.555], [2.095, 4.37, 21.457], [0.043, 5.678, 17.498], [0.016, 7.282, 19.326], [2.03, 8.64, 19.496], [2.093, 9.859, 17.487], [7.949, 5.796, 21.45], [-0.0, 7.239, 23.61], [2.033, 8.617, 23.531], [2.01, 9.936, 21.503], [3.995, 11.216, 17.584], [4.056, 1.325, 19.493], [5.892, 2.823, 19.478], [5.982, 4.342, 17.563], [3.962, 11.318, 21.509], [3.974, 1.242, 23.553], [5.911, 2.831, 23.544], [5.858, 4.283, 21.417], [3.935, 5.673, 17.529], [3.964, 7.165, 19.468], [5.945, 8.582, 19.381], [5.882, 9.85, 17.4], [3.999, 5.809, 21.483], [3.99, 7.139, 23.527], [5.952, 8.571, 23.572], [5.975, 9.894, 21.483], [7.978, 11.238, 25.594], [7.912, 1.457, 27.694], [2.069, 2.897, 27.548], [2.001, 4.435, 25.546], [0.04, 11.275, 29.629], [0.014, 1.233, 31.697], [2.057, 2.764, 31.649], [2.1, 4.384, 29.655], [0.035, 5.754, 25.556], [0.016, 7.264, 27.463], [2.039, 8.619, 27.551], [2.113, 9.884, 25.557], [7.955, 5.81, 29.6], [0.012, 7.22, 31.767], [2.018, 8.561, 31.497], [2.018, 9.953, 29.541], [4.002, 11.281, 25.555], [4.061, 1.338, 27.521], [5.903, 2.824, 27.573], [5.98, 4.354, 25.65], [3.974, 11.331, 29.537], [3.994, 1.204, 31.585], [5.949, 2.744, 31.567], [5.871, 4.292, 29.514], [3.954, 5.753, 25.561], [3.977, 7.15, 27.57], [5.951, 8.563, 27.503], [5.871, 9.866, 25.544], [4.011, 5.826, 29.607], [3.998, 7.144, 31.646], [5.985, 8.533, 31.595], [5.988, 9.917, 29.567]]}, "run_times": ["r²SCAN+rVV10 relaxation of a strained layer in VASP, 2 runs (32 atoms): 1,248 to 1,586 s each on 16 vCPUs (AMD EPYC).", "r²SCAN and HSE06 levels of a strained layer in VASP, 2 runs (32 atoms): 1,540 to 2,107 s each on 16 vCPUs (AMD EPYC).", "r²SCAN levels of a strained layer, without and with spin–orbit coupling, in VASP, 2 runs (32 atoms): 528 to 614 s each on 16 vCPUs (AMD EPYC, Intel Xeon).", "r²SCAN relaxation of the superlattice in VASP (128 atoms): 2,593 s on 60 vCPUs (AMD EPYC)."]}